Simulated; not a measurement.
{"formula": "Ba2LaCu2CoO7", "space_group": "Pmmm", "property": "a calculation that gave no result", "of": {"calculation": "the spins' linear response", "settings": {"transition": "Néel", "functional": "r2SCAN"}}, "method": {"name": "the spins' linear response, for the crystal as relaxed in r²SCAN+U (U = 3 eV on Cu and 2.3 eV on Co)", "program": "dft"}, "notes": ["The remaining notes are on the crystal's structure and ground state.", "In our tests on ten oxides and oxychlorides of divalent Cu, the gap in r²SCAN with a U missed measured ones by 0.4 eV on average, and was from 1.0 too narrow to 0.4 too wide.", "r²SCAN+U can choose the wrong magnetic order, or give one to a crystal that really has none.", "Where Cu is beyond divalent, the gap and the moments can be false: r²SCAN with a U gave both to LaCuO₃, whose films are paramagnetic metals (Wang et al., arXiv:2504.07369, 2025)."], "structure": {"cell": {"a": 3.917, "b": 3.916, "c": 11.815}, "sites": [["Ba", "2q", 0, 0, 0.3164], ["La", "1a", 0, 0, 0], ["Cu", "2t", 0.5, 0.5, 0.1515], ["Co", "1h", 0.5, 0.5, 0.5], ["O", "1d", 0.5, 0, 0.5], ["O", "2r", 0, 0.5, 0.1346], ["O", "2s", 0.5, 0, 0.1328], ["O", "2t", 0.5, 0.5, 0.3484]], "relaxed_in": "r²SCAN+U (U = 3 eV on Cu and 2.3 eV on Co)", "starting_structure": "a calculated one from the Materials Project"}, "ground_state": {"method": "r²SCAN+U", "program": "dft", "energy_above_hull_meV_per_atom": 18, "magnetic_order": "antiferromagnetic"}, "notes_on_the_results": {"notes": ["The calculation in r²SCAN gave no ordering temperature. The response leaves out the U with which the crystal was relaxed. The response couldn't be completed, as happens where a moment dies on the finer mesh or the state is unstable, so there are no values."]}, "run_times": {"this_calculation": ["r²SCAN single point (26 atoms, 48 k-points, spin-polarised, light settings): 30 s on 16 vCPUs (AMD EPYC).", "r²SCAN single point with exchange couplings, stopped by an error (26 atoms, 243 k-points, spin-polarised): 12 min on 32 vCPUs (AMD EPYC).", "Together these used 6.6 vCPU-hours."]}}